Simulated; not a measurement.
{"formula": "Ag6Al", "space_group": "C2/m", "property": "relaxed structure and formation energy", "method": {"name": "r²SCAN", "program": "dft", "known_error": "On alloys and other crystals with few anions or none in our tests, it missed measured formation enthalpies by 0.05 eV per atom and volumes by 1.5% on average. Its competing phases and elements may have used any of our builds. Put on one zero, their energies agreed within 0.13 meV per atom in nine of ten, but about one magnetic run in fifty ended in another state."}, "notes": ["A learned potential took the relaxation's first steps, and DFT finished it. No distortion of lower symmetry was looked for, except any that an order of spins or orbitals brings, so the crystal may be unstable against one.", "The hull is built from a list of measured and predicted phases of these elements, in the same method. Most of those were relaxed by a learned potential and then loosely by DFT, which in a few left the potential's cell as it was.", "In our tests the cohesive energies of 22 transition metals missed by 0.4 eV per atom on average, and a compound carries its elements' errors in proportion.", "The states at the Fermi level are averaged over about 0.1 eV.", "A label such as Ag1 counts that element's sites, in the structure's order.", "The formation energy is relative to fcc Ag and fcc Al.", "Our list of phases has no other structure of this formula, so none was compared."], "structure": {"cell": {"a": 9.071, "b": 4.123, "c": 6.4, "beta": 97.86}, "sites": [["Ag", "4i", 0.1433, 0, 0.421], ["Ag", "4i", 0.2819, 0, 0.8599], ["Ag", "4i", 0.4333, 0, 0.2816], ["Al", "2a", 0, 0, 0]], "relaxed_in": "r²SCAN", "before_relaxation": {"source": "a calculated one from the Alexandria database", "space_group": "C2/m", "cell": {"a": 9.232, "b": 4.206, "c": 6.381, "beta": 97.55}, "sites": [["Ag", "4i", 0.1433, 0, 0.4192], ["Ag", "4i", 0.2787, 0, 0.8585], ["Ag", "4i", 0.4355, 0, 0.2799], ["Al", "2a", 0, 0, 0]]}}, "values": {"formation_energy_eV_per_atom": -0.018, "energy_above_hull_meV_per_atom": 27, "cohesive_energy_eV_per_atom": 2.99, "band_gap_eV": 0.0, "states_at_fermi_level_per_eV_per_atom": 0.26, "unenhanced_sommerfeld_coefficient_mJ_per_K2_per_mol_of_atoms": 0.61, "density_g_per_cm3": 9.44, "volume_Å3_per_atom": 16.93, "magnetic_order": "none", "dimensions_of_bonding": 3, "is_polar": false, "nearest_neighbours_Å": {"Ag–Al": 2.82, "Ag–Ag": 2.84}, "neighbours": {"Ag1": "1 Al at 2.83 Å and 11 Ag at 2.86 to 2.95 Å [cuboctahedron]", "Ag2": "3 Al (1 at 2.82 and 2 at 2.91 Å) and 9 Ag at 2.84 to 2.92 Å [cuboctahedron]", "Ag3": "10 Ag at 2.85 to 2.95 Å and 2 Al at 2.86 Å [cuboctahedron]", "Al": "12 Ag at 2.82 to 2.91 Å [cuboctahedron]"}, "lowest_mixture_of_other_formulas": [{"formula": "Ag4Al", "space_group": "P2_13", "share_of_atoms": 0.714, "formation_energy_eV_per_atom": -0.062, "structure_is_by_analogy": true}, {"formula": "Ag", "share_of_atoms": 0.286}], "energy_above_that_mixture_meV_per_atom": 27}, "notes_on_the_results": {"notes": ["The relaxed crystal is itself among the listed phases, one from Alexandria.", "No lower state came from starting with parallel spins."]}, "run_times": {"relaxation_and_ground_state": ["The learned potential PET-MAD, first guess at the structure, which DFT may not use (7 atoms): 9 s on 4 vCPUs (AMD EPYC).", "r²SCAN single point, 4 runs (7 atoms): from 14 s (288 k-points, light settings) to 25 s (288 k-points, spin-polarised, light settings) on 4 vCPUs (Intel Xeon), summing to 79 s.", "r²SCAN single point (7 atoms, 768 k-points): 6 s on 16 vCPUs (AMD EPYC).", "r²SCAN relaxation, 2 runs (7 atoms): 12 s (768 k-points, 7 steps) and 25 s (360 k-points, 8 steps) on 16 vCPUs.", "r²SCAN single point with band energies (7 atoms, 400 k-points, bands at 546 k-points): 15 s on 16 vCPUs (Intel Xeon).", "Together these used 21 vCPU-minutes."]}}